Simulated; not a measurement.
{"formula": "ZnS", "space_group": "F-43m", "property": "barrier to an ion's migration", "of": {"ion": "Zn", "charge": 2, "mechanism": "interstitial", "path": "the easiest"}, "method": {"name": "r²SCAN in a supercell, on paths from nudged elastic bands in the learned potential PET-MAD", "program": "The DFT code, with UPET 0.3.1 and ASE 3.30 for the paths", "known_error": "For insulators' own interstitials we have compared only four barriers with measurements, and plain r²SCAN was 0.2 to 0.4 eV too low for F in three fluorites, and 0.06 for Ag in AgBr."}, "notes": ["The barrier is the least energy, above the lowest form of one isolated interstitial, at which the hops that were found join into an endless path. The energy to make the interstitial, its binding to other defects, and zero-point motion are left out.", "The supercell has 54 atoms and repeats every 11.4 Å, with the crystal's lattice held. The interstitial is made by adding Zn²⁺, against a uniform background charge, so no polaron goes with it.", "The potential's own values and the hops' lengths come from structures that the learned potential PET-MAD relaxed and DFT didn't. The potential was trained on r²SCAN, and has no notion of charge.", "Within one search, any second potential only recalculates the energies, with no atom moved, and its figures aren't given here.", "The search follows a limited number of forms and hops, and can miss a lower path.", "Fixed settings of the search for hops, unless a run says otherwise: BFGS relaxes the defect's forms to 0.015 eV/Å or for 150 steps, whichever comes first. A band starts with 5 to 9 images between its ends, and has springs of 1 eV/Å² and the improved tangent. FIRE moves it to 0.3 eV/Å or for 25 steps, and then, with its top image climbing and looser limits for the others, to 0.04 eV/Å or for 80 steps. A band that passes a resting place is split there. A top image that hasn't settled is then moved on its own, by BFGS. A hop is given up if its ends relax to other places, if over 0.12 eV/Å is left on its top image, or if an atom jumps over 2.2 Å between images. In a larger cell BFGS relaxes each form and saddle to 0.01 eV/Å or for 110 steps, with a saddle kept from moving along its band. Any band still running 120 minutes into the search is stopped, and so is any relaxation at 180 minutes.", "Fixed settings of DFT's correction of a hop: it takes up to 10 quasi-Newton steps, which start from the potential's force constants and move no atom over 0.2 Å. They end once the next is predicted to change the energy by under 0.02 eV, or 0.06 after the last that is allowed, and that change is added. A saddle whose first forces reach 0.15 eV/Å (rms) is also tested by a step off it.", "The remaining notes are on the crystal's structure and ground state.", "The gap in r²SCAN is typically 20 to 30% too narrow, by our tests."], "caution": "Some of these results are doubtful; see the notes after them.", "values": {"barrier_eV": 0.68, "path_crosses_the_crystal": "in all three directions", "hops_calculated_in_DFT": [{"between": "form A and form B", "length_Å": 2.3, "direction": "along ⟨111⟩", "saddle_above_the_lowest_form_eV": 0.68}, {"between": "form B and form B", "atoms_move_by_Å": [2.33, 2.32], "saddle_above_the_lowest_form_eV": 0.87}], "energy_above_the_lowest_form_eV": {"form A": 0.0, "form B": 0.64}, "neighbours_of_the_moving_ion": {"at_the_limiting_saddle": "3 S at 2.39 Å and 4 Zn at 2.52 to 2.89 Å", "nearest_other_atom_there": "S at 3.02 Å", "nearest_S_there_had_they_not_moved": "2.42 Å"}, "by_the_learned_potential_alone": {"barrier_without_size_correction_eV": null, "energies_along_the_limiting_hop_without_size_correction_eV": [0.0, 0.12, 0.46, 0.63, 0.58, 0.46, 0.41], "limiting_hop_bows_by_Å": 0.0}}, "structure": {"cell": {"a": 5.39}, "sites": [["Zn", "4a", 0, 0, 0], ["S", "4c", 0.25, 0.25, 0.25]], "relaxed_in": "r²SCAN", "starting_structure": "a measured one from the Crystallography Open Database"}, "ground_state": {"method": "r²SCAN", "program": "dft", "energy_above_hull_meV_per_atom": 0, "magnetic_order": "none"}, "notes_on_the_results": {"notes": ["As the potential relaxes it in this supercell, without DFT, the interstitial can rest in several forms. Form A is at (0.00, 0.00, 0.50), with 4 S at 2.34 Å and 6 Zn at 2.85 Å. Form B, which is 0.41 eV higher, is at (0.25, 0.25, 0.75), with 6 S at 2.69 to 2.75 Å and 4 Zn at 2.50 Å.", "The barrier isn't corrected for the strain between the defect and its periodic copies, which is often worth 0.1 eV. The potential's correction, from a cell of 324 atoms (19.8 Å), wasn't applied, since the potential is too far from r²SCAN here.", "On the potential's interstitial and saddle, r²SCAN found forces of 0.15 eV/Å (rms). Relaxing them in r²SCAN moved atoms by up to 0.52 Å. That took 1 step for the interstitial and 5 steps for the saddle.", "The potential's own barrier has no value, since the interstitial's forms shift against each other by 0.34 eV between supercells of 54 and 324 atoms. Taken as they stand, its energies give 0.63 eV in this supercell."]}, "run_times": {"this_property": ["The learned potential PET-MAD, relaxations and nudged elastic bands for an interstitial's hops (55 atoms, at least 2 paths, minima and saddles relaxed again with 325 atoms): 83 s on 16 vCPUs (AMD EPYC).", "The learned potential PET-MAD, finite-difference Hessian to precondition DFT's steps, 4 runs (55 atoms): 33 to 59 s each on 4 vCPUs (AMD EPYC), summing to 3.4 min.", "r²SCAN single point, 15 runs (55 atoms, 1 k-point, charged cell): 24 to 68 s each on 4 vCPUs, summing to 10 min.", "Together these used 76 vCPU-minutes."]}}